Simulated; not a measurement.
{"formula": "LaNiSi2", "space_group": "Cmcm", "property": "Bader charges", "method": {"name": "r²SCAN, with Bader's analysis of the density", "program": "our DFT code", "known_error": "In our tests on over 100 crystals, our DFT code's and VASP's mean charges of an element differed by 0.01 e in the median, and by about 0.3 e at most, in perchlorates, where our DFT code's match a calculation with all the electrons."}, "notes": ["Sites are numbered by element in the order of the structure's list, and are given only where an element's atoms differ by 0.05 e or more.", "A Bader charge is not an oxidation state: in a salt it's usually smaller, and in an alloy it also counts how the atoms share the space.", "Our own script averages the atoms' charges, and gives any maximum of the density on a bond between two like atoms of a non-metal or metalloid to those atoms.", "Electrons between the atoms, as in an electride, count as an atom's unless the density has a maximum there."], "structure": {"cell": {"a": 4.229, "b": 16.628, "c": 4.095}, "sites": [["La", "4c", 0, 0.108, 0.25], ["Ni", "4c", 0, 0.3178, 0.25], ["Si", "4c", 0, 0.4591, 0.25], ["Si", "4c", 0, 0.75, 0.25]], "relaxed_in": "r²SCAN", "starting_structure": "a calculated one from the Materials Project"}, "values": {"mean_charges_e": {"La": 1.48, "Ni": -0.72, "Si": -0.38}, "charges_of_unlike_sites_e": {"Si1": -0.72, "Si2": -0.04}, "mean_basin_volumes_Å3": {"La": 20.6, "Ni": 14.8, "Si": 18.3}}, "ground_state": {"method": "r²SCAN", "program": "our DFT code", "energy_above_hull_meV_per_atom": 0, "magnetic_order": "none"}, "run_times": {"this_property": ["Our DFT code, r²SCAN single point with Bader charges (8 atoms, 576 k-points): 24 s on 4 vCPUs (Intel Xeon)."]}}